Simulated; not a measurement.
{"formula": "Sc6C2NS3", "space_group": "C2/m", "property": "surface energy and work function", "of": {"face": "(1 0 -1)", "termination": "3 Sc, with C2NS3 at 0.14 Å beneath it as cut"}, "method": {"name": "r²SCAN on a slab", "program": "dft", "known_error": "In our r²SCAN tests, work functions were 0.2 eV too low on average and up to 0.7 (37 faces of 16 crystals), and five elements' mean surface energies within 21% of measurement; compounds' are untested."}, "notes": ["The surface stress is rough: in our test on one face of a metal, it went from 0.8 to 1.9 N/m with the mesh and the thickness.", "The cut breaks 24.8 Sc–Sc (3.13 to 3.42 Å), 8.3 Sc–S (2.62 Å), 5.5 Sc–C (2.32 Å) and 2.8 Sc–N (2.32 Å) bonds per nm², for the two new faces together.", "The slab is bare and stoichiometric. A learned potential (PET-OMat) chose its cut and starting positions, from which r²SCAN relaxed it. A reconstruction may have been missed, and no other thickness was tried."], "values": {"surface_energy_J_per_m2": 0.96, "work_function_eV": 3.11, "tensile_surface_stress_averaged_over_directions_N_per_m": 2.4, "outer_atoms_move_out_from_slab_middle_A": {"Sc": -0.15}}, "structure": {"cell": {"a": 5.931, "b": 10.272, "c": 6.187, "beta": 108.62}, "sites": [["Sc", "4i", 0.2643, 0, 0.7926], ["Sc", "8j", 0.2356, 0.1667, 0.2071], ["C", "4g", 0, 0.3332, 0], ["N", "2a", 0, 0, 0], ["S", "2d", 0, 0.5, 0.5], ["S", "4h", 0, 0.1667, 0.5]], "relaxed_in": "r²SCAN", "starting_structure": "a calculated one from the Alexandria database", "slab": {"atoms": 60, "thickness_A": 12.3, "surface_cell": {"a": 7.07, "b": 10.27, "gamma": 90.0}}}, "ground_state": {"method": "r²SCAN", "program": "dft", "energy_above_hull_meV_per_atom": 4, "magnetic_order": "none"}, "run_times": {"this_property": ["The learned potential PET-OMat, first guess at the structure, which DFT may not use (12 atoms): 13 s on 4 vCPUs (AMD EPYC).", "The learned potential PET-OMat, screening and relaxations of candidate slabs, 3 runs (at most 112 atoms): from 25 s (1 face) to 5.6 min (17 faces) on 16 vCPUs (AMD EPYC), summing to 7.3 min.", "r²SCAN relaxation in a fixed cell, 3 runs (cell with vacuum): from 37 s (60 atoms, 20 k-points, 6 steps) to 90 s (60 atoms, 24 k-points, 6 steps) on 16 vCPUs, summing to 3.3 min.", "r²SCAN single point, 6 runs: from 20 s (12 atoms, 1,296 k-points) to 93 s (60 atoms, 48 k-points, cell with vacuum) on 16 vCPUs, summing to 5.2 min.", "Together these used 4.2 vCPU-hours.", "These runs were for 3 cuts of its faces together."]}}